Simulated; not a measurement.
{"guest": "Ti", "face": "ZrSi₂(021)", "about": "Ti in place of Si, from the face inwards. That bears on whether it gathers at the face of a growing film of ZrSi2, or is buried in it. The face was cut from the crystal with a = 3.70, b = 14.79, c = 3.67 Å, with Si outermost.", "method": "Plane-wave PAW DFT in VASP 6.6.1, with its usual datasets at 450 eV. rev-vdW-DF2 made the structures, from the proposals of the learned potential PET-MAD. RPBE, BEEF-vdW and r²SCAN+rVV10 are single points on those, with all lengths scaled to each one's own lattice. The face is an ideal one, in a small cell with no other defect, and energies are electronic unless they say otherwise. The slab is Zr16Si32, 12.2 Å thick with its lowest 16 atoms held, in a cell of 0.61 nm² by 25.7 Å. Its k-mesh is 3×3 for structures and 4×5 shifted for energies, which are extrapolated from a Gaussian smearing of 0.2 eV, and have a dipole correction. The slab's runs have no spin, and each state was tested for a magnet from one start in rev-vdW-DF2. Against rev-vdW-DF2's, lengths are +0.7% in RPBE, +0.0% in BEEF-vdW, -0.2% in r²SCAN+rVV10. The guest is counted from solid Ti, and the atom that it replaces from solid Si, which needn't be in equilibrium with this compound.", "search": "One Si atom was replaced in each of 4 of its planes, which belong to 2 unlike sublattices. Energies are compared within each. At each site, PET-MAD relaxed 32 starts up to 1.5 Å off the site, and DFT the lowest one or two that stayed within 2.4 Å of it and left the other atoms on theirs. Any structure in which whole planes of the film had slid was set aside, even if lower, since these values are for the unfaulted film. The guest may be lower between the atoms, on top of the face, or where a neighbour has filled the site, none of which is sought here, and nor is any barrier.", "known_errors": ["Our check against measurements, mostly quoted ones, had only lone atoms in pure metals, with no halogen and only two on a lattice site. It added the interstitials' zero-point energies. For the deepest H's energy against the enthalpy of solution in the bulk, in 14 cases (H), rev-vdW-DF2 was off by a mean 0.11 eV (24% of their mean size), and by 21% in the changes between them, which met our mark. The first figure is 42% in RPBE, 52% in BEEF-vdW and 23% in r²SCAN+rVV10. For the face's state against the deepest, beside the enthalpy of segregation, in 15 cases (C, S, Si and H), rev-vdW-DF2 was off by a mean 0.29 eV (23% of their mean size), and by 56% in the changes between them, which missed our mark. The first figure is 25% in RPBE, 25% in BEEF-vdW and 30% in r²SCAN+rVV10. Those on a lattice site were off by 0.70 eV (50%) and 0.75 eV (79%), against measurements that we had marked beforehand as weak.", "In random samples, the differences between a case's states and tops moved by a mean 0.01 eV (1% of their mean size) and at most 0.10 eV, in 174 cases, with two more k-points each way in rev-vdW-DF2. Lone atoms' formation energies then moved by a mean 0.01 eV (1% of their mean size) and at most 0.14 eV, in 171 cases. The Bader charges' grid wasn't tested.", "Our DFT code, a second code with its own datasets, differed on the energies between states and tops by a mean 0.02 eV (1% of their mean size) and at most 0.14 eV, in 122 cases, and in r²SCAN+rVV10 by a mean 0.02 eV (1% of their mean size) and at most 0.15 eV, in 122 cases. It didn't repeat the formation energies.", "On lattice sites, a larger slab moved those differences in rev-vdW-DF2 by a mean 0.11 eV (13% of their mean size) and at most 0.53 eV, in 18 cases, and the formation energies by a mean 0.09 eV (5% of their mean size) and at most 0.59 eV, in 20 cases.", "Between the atoms, a larger slab moved those differences in rev-vdW-DF2 by a mean 0.08 eV (4% of their mean size) and at most 0.37 eV, in 9 cases, and the formation energies by a mean 0.05 eV (4% of their mean size) and at most 0.20 eV, in 9 cases.", "With three times the starts, on the same potential, 1 of 119 states and 1 of 15 tops were new or over 0.05 eV lower."], "sites": [{"site_under_the_outermost_atoms_Å": 0.0, "sublattice": "A", "the_guest_lies": "in the site", "formation_energy_eV": {"rev-vdW-DF2": 1.55, "RPBE": 1.54, "BEEF-vdW": 1.5, "r²SCAN+rVV10": 1.71, "range": "0.21 eV, 13% of their mean size", "signs": "agree"}, "energy_over_that_at_5.6_Å_eV": {"rev-vdW-DF2": 0.43, "RPBE": 0.46, "BEEF-vdW": 0.42, "r²SCAN+rVV10": 0.65, "range": "0.23 eV, 47% of their mean size", "signs": "agree"}, "in_rev-vdW-DF2": {"move_off_the_site_Å": 0.42, "height_over_the_clean_face's_outermost_atoms_Å": 0.31, "nearest_neighbours_Å": {"Si": [2.52], "Zr": [2.91, 2.93, 3.08, 3.1]}, "bader_charge_e": 0.45, "largest_move_of_a_film_atom_Å": 0.18, "it_and_its_neighbours_Å": "Ti 0.00 0.00 0.31; Si -0.42 -0.10 -2.17; Zr 1.04 2.15 -1.36; Zr 1.85 -1.54 -1.36; Zr -2.43 1.31 -1.05; Zr -1.60 -2.26 -1.07"}}, {"site_under_the_outermost_atoms_Å": 0.4, "sublattice": "B", "the_guest_lies": "beside or over the vacancy, rather than in it", "formation_energy_eV": {"rev-vdW-DF2": 1.49, "RPBE": 1.33, "BEEF-vdW": 1.42, "r²SCAN+rVV10": 1.4, "range": "0.16 eV, 11% of their mean size", "signs": "agree"}, "energy_over_that_at_5.3_Å_eV": {"rev-vdW-DF2": -0.39, "RPBE": -0.47, "BEEF-vdW": -0.43, "r²SCAN+rVV10": -0.55, "range": "0.16 eV, 35% of their mean size", "signs": "agree"}, "in_rev-vdW-DF2": {"move_off_the_site_Å": 1.72, "height_over_the_clean_face's_outermost_atoms_Å": -2.13, "nearest_neighbours_Å": {"Si": [2.35, 2.35, 2.39, 2.4], "Zr": [2.89, 2.92, 2.93, 3.06, 3.07]}, "bader_charge_e": 0.77, "largest_move_of_a_film_atom_Å": 0.49, "it_and_its_neighbours_Å": "Ti 0.00 0.00 -2.13; Si 1.20 -1.94 -1.55; Si 0.29 2.28 -1.61; Si -1.99 -0.45 -3.36; Si 1.72 0.39 -3.75; Zr 2.64 0.60 -1.11; Zr -1.59 -2.30 -1.29; Zr -2.44 1.41 -1.32; Zr 0.11 -1.85 -4.56; Zr -0.70 1.74 -4.56"}}, {"site_under_the_outermost_atoms_Å": 5.3, "sublattice": "B", "the_guest_lies": "beside or over the vacancy, rather than in it", "formation_energy_eV": {"rev-vdW-DF2": 1.88, "RPBE": 1.8, "BEEF-vdW": 1.85, "r²SCAN+rVV10": 1.95, "range": "0.15 eV, 8% of their mean size", "signs": "agree"}, "in_rev-vdW-DF2": {"move_off_the_site_Å": 0.82, "height_over_the_clean_face's_outermost_atoms_Å": -4.47, "nearest_neighbours_Å": {"Si": [2.44, 2.44, 2.68], "Zr": [2.74, 2.74, 2.93]}, "bader_charge_e": 0.85, "largest_move_of_a_film_atom_Å": 0.27, "it_and_its_neighbours_Å": "Ti 0.00 0.00 -4.47; Si -0.60 -2.23 -3.69; Si -1.48 1.78 -3.69; Si 1.71 0.40 -2.44; Zr 1.39 2.36 -4.35; Zr 2.28 -1.51 -4.34; Zr -2.86 -0.62 -4.64"}}, {"site_under_the_outermost_atoms_Å": 5.6, "sublattice": "A", "the_guest_lies": "beside or over the vacancy, rather than in it", "formation_energy_eV": {"rev-vdW-DF2": 1.12, "RPBE": 1.07, "BEEF-vdW": 1.07, "r²SCAN+rVV10": 1.06, "range": "0.06 eV, 6% of their mean size", "signs": "agree"}, "in_rev-vdW-DF2": {"move_off_the_site_Å": 0.91, "height_over_the_clean_face's_outermost_atoms_Å": -5.95, "nearest_neighbours_Å": {"Si": [2.73, 2.74, 2.77, 2.77, 2.8, 2.82], "Zr": [2.75, 2.75, 2.76, 2.76]}, "bader_charge_e": 0.8, "largest_move_of_a_film_atom_Å": 0.43, "it_and_its_neighbours_Å": "Ti 0.00 0.00 -5.95; Si 1.10 0.24 -3.46; Si 2.60 0.58 -6.58; Zr 0.51 2.09 -7.66; Zr 1.36 -1.68 -7.67; Zr -1.23 1.71 -4.16; Zr -0.39 -2.07 -4.17; Si -2.17 1.43 -6.89; Si -1.36 -2.23 -6.90; Si -2.63 -0.58 -5.20; Si -0.95 -0.22 -8.60"}}], "doubts": ["Some of these results are doubtful; see the notes after them."], "notes_on_the_results": {"doubts": ["The state at 0.0 Å is 0.12 eV lower with spin in rev-vdW-DF2, with a moment of 1.6 μB. Every method's energy includes that gain, and the structure wasn't relaxed with it."]}, "run_times": ["rev-vdW-DF2 single points on a crystal at several volumes in VASP, 3 runs (2 to 6 atoms): 395 to 877 s each on 16 vCPUs (AMD EPYC).", "RPBE single points on a crystal at several volumes in VASP, 3 runs (2 to 6 atoms): 23 to 248 s each on 16 vCPUs (AMD EPYC, Intel Xeon).", "BEEF-vdW single points on a crystal at several volumes in VASP, 3 runs (2 to 6 atoms): 395 to 932 s each on 16 vCPUs (AMD EPYC, Intel Xeon).", "r²SCAN+rVV10 single points on a crystal at several volumes in VASP, 3 runs (2 to 6 atoms): 160 to 2,069 s each on 16 vCPUs (AMD EPYC).", "a search with the learned potential PET-MAD, 5 runs (48 atoms): 36 to 64 s each on 16 vCPUs (AMD EPYC, Intel Xeon).", "rev-vdW-DF2 relaxation of a slab in VASP, with the learned potential PET-MAD choosing the steps, 8 runs (48 atoms): 374 to 3,601 s each on 16 vCPUs (AMD EPYC, Intel Xeon).", "rev-vdW-DF2 single point on a slab in VASP, with Bader's charges by critic2, 6 runs (48 atoms): 431 to 2,697 s each on 16 vCPUs (AMD EPYC, Intel Xeon).", "RPBE, BEEF-vdW and r²SCAN+rVV10 single points on a slab in VASP, 5 runs (48 atoms): 1,363 to 6,344 s each on 16 vCPUs (AMD EPYC).", "rev-vdW-DF2 test for spin in VASP, 5 runs (48 atoms): 939 to 8,249 s each on 16 vCPUs (AMD EPYC, Intel Xeon)."]}